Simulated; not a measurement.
{"title": "Sc dissolved in orthorhombic MoN", "series": ["Guests in orthorhombic MoN, on the Mo site", "Sc in conducting nitrides, on a metal's site"], "method": "Plane-wave PAW DFT in our DFT code, in a neutral periodic cell of the ideal crystal, of fixed size, at 0 K, with no zero-point energy or spin–orbit coupling. The learned potential PET-OMat-S 1.0 proposed starting structures, and gives none of the values. r²SCAN relaxed them with quicker settings: a 2×2×2 k-mesh, a smearing of 0.2 eV, coarser grids, larger cores for a host's late metals, and plane waves that fade out around 390 eV. r²SCAN's energies are single points at those structures, on a 7×7×6 mesh (interpolated from a coarser one) with that cutoff at 510 eV and a search for lower electronic and magnetic states, and are extrapolated from a smearing of 0.1 eV to none. PBEsol, RPBE and optB86b-vdW gave single points on the coarse mesh, with spin only where r²SCAN has moments and with those structures stretched to each one's own lattice, and take r²SCAN's correction for the mesh.", "definitions": "A solution energy is that of putting one guest atom in the crystal, and is positive where that costs energy. The guest comes from hexagonal close-packed Sc. A removed host atom goes to a reservoir at either of two limits. Each is where the host meets that pure element (body-centred cubic Mo; N₂ gas) or, if that comes first, where the other element's vacancies cost nothing. Each method has its own limits, which are named as in r²SCAN. These are outer bounds, which ignore antisites, the host's other compounds and any that the guest would form. A relaxation volume is by how much the defect would swell the crystal at a fixed shape (which the bulk modulus also assumes), from the cell's pressure. The strain energy is roughly what that swelling would take off the solution energy, and hasn't been taken off. A route's highest saddle includes the making of any vacancy, and so is its activation energy in equilibrium, along its easiest direction. Routes and sites that aren't listed aren't compared, and may be lower.", "known_errors": "These solution energies haven't been checked against measurements. In compounds, activation energies were on average 51% off the measured ones, and 9 of 10 were too high. That misses our mark for the values. In tests, a final mesh 1.6 times as dense moved 9 solution energies by 0.03 eV on average (0.9% of their size, and 0.06 eV at most). Cells of twice the size moved 15 solution energies by 0.05 eV on average (1.4% of their size, and 0.19 eV at most). VASP in our DFT code's place moved 9 solution energies by 0.01 eV on average (0.3% of their size, and 0.03 eV at most).", "doubts": ["Some of these results are doubtful; see the notes after them."], "host": {"name": "orthorhombic MoN", "structure": "MnP type, a distortion of the NiAs stacking, as a model of the hexagonal δ phase, which is unstable at 0 K in r²SCAN", "space_group": "Pnma (62)", "r²SCAN lattice constants, Å": [5.619, 2.854, 5.016], "r²SCAN bulk modulus, GPa": 355, "supercell": "96 sites, at least 10.24 Å from their images", "formation energy, eV per atom": {"r²SCAN": -0.51, "PBEsol": -0.61, "RPBE": -0.22, "optB86b-vdW": -0.59}, "r²SCAN mean Bader charges, e": {"Mo": 1.48, "N": -1.48}, "r²SCAN chemical potentials, in eV from the pure elements'": {"Mo-rich": {"Mo": 0.0, "N": -1.03}, "N-rich": {"Mo": -1.03, "N": 0.0}}}, "sites": {"on the Mo site": {"solution energy, eV": {"against pure Mo": {"r²SCAN": -2.52, "PBEsol": -2.49, "RPBE": -2.38, "optB86b-vdW": -2.55}, "Mo-rich": {"r²SCAN": -2.52, "PBEsol": -2.49, "RPBE": -2.38, "optB86b-vdW": -2.55}, "N-rich": {"r²SCAN": -3.55, "PBEsol": -3.56, "RPBE": -2.82, "optB86b-vdW": -3.62}}, "agreement": "r²SCAN, PBEsol, RPBE and optB86b-vdW put its value against pure Mo from -2.55 to -2.38 eV, a spread of 7% of r²SCAN's value.", "in r²SCAN": {"guest's nearest atoms' distances, Å": {"N": [2.17, 2.18, 2.21, 2.21, 2.22, 2.23], "Mo": [2.79, 2.79]}, "guest's Bader charge, e": 1.74, "guest's Bader volume, Å³": 8.1, "guest's moment, μB": 0.0, "relaxation volume, Å³": 1.5, "those distances in the perfect crystal, Å": {"N": [2.15, 2.18, 2.18, 2.18, 2.18, 2.22], "Mo": [2.65, 2.65]}, "guest's distance from the site, Å": 0.11, "largest move of a host atom, Å": 0.13, "strain energy of the fixed cell, eV": 0.0, "atoms around the guest (x y z from it, Å)": "N 1.33 -1.46 -0.90; N 1.37 1.45 -0.86; N -1.45 1.43 0.85; N -1.47 -1.45 0.82; N 1.47 -0.01 1.66; N -1.35 0.01 -1.77; Mo -2.79 0.04 -0.17; Mo 2.79 -0.06 -0.16; Mo 0.04 1.52 2.43; Mo 0.02 -1.52 2.43; Mo 0.01 2.92 0.11; Mo 0.01 -2.93 0.11; Mo 0.03 -1.49 -2.68; Mo 0.04 1.49 -2.69"}}}, "compared": {"Mo-rich": {"each route's highest saddle over the guest on its lowest site, eV": {"by Mo vacancies": {"r²SCAN": 3.56, "PBEsol": 3.92, "RPBE": 2.95, "optB86b-vdW": 3.8}}}, "N-rich": {"each route's highest saddle over the guest on its lowest site, or in a pair with a vacancy where that lies lower, eV": {"by Mo vacancies": {"r²SCAN": 3.05, "PBEsol": 3.18, "RPBE": 2.86, "optB86b-vdW": 3.08}}, "such a pair's depth under the lowest site, with its vacancy paid for and with no clusters, eV": {"on Mo sites": {"r²SCAN": 0.52, "PBEsol": 0.32, "RPBE": 0.35, "optB86b-vdW": 0.35}}}}, "notes_on_the_results": {"doubts": ["With the quicker settings the perfect supercell distorts by itself, and gains 0.07 eV. Its defects may distort it differently, so their energies are uncertain by about that much.", "The route by Mo vacancies has doubts, which its own record lists."]}, "run_times": ["r²SCAN relaxation of the perfect supercell, in our DFT code (96 atoms): 48 s on 16 vCPUs (AMD EPYC).", "r²SCAN single points at the full cutoff, on the fine mesh with a search for lower electronic states, and on the coarse mesh, in our DFT code (96 atoms): 607 s on 16 vCPUs (AMD EPYC).", "single points in PBEsol, RPBE, optB86b-vdW, in our DFT code (96 atoms): 63 s on 8 vCPUs (AMD EPYC).", "relaxations of a reference crystal or molecule in each functional, in our DFT code, 8 runs (1 to 8 atoms): 6 to 66 s each on 8 vCPUs (AMD EPYC).", "a search for single sites' forms with the learned potential PET-OMat-S 1.0, which only proposes structures (96 atoms): 43 s on 4 vCPUs (Intel Xeon).", "r²SCAN relaxations of one site, in our DFT code (96 atoms): 77 s on 8 vCPUs (AMD EPYC 9755).", "r²SCAN single points at the full cutoff, on the fine mesh with a search for lower electronic states, and on the coarse mesh, in our DFT code (96 atoms): 38 s on one H100.", "single points in PBEsol, RPBE, optB86b-vdW, in our DFT code (96 atoms): 13 s on one H100."]}